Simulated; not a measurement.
{"formula": "CaV(CO3)2", "space_group": "R-3", "property": "magnetic ordering temperature, exchange couplings and magnons", "method": {"name": "r²SCAN+U (U = 1 eV on V) fit to collinear orders' energies, with a classical Monte Carlo", "program": "The DFT code and UppASD 6.0.2", "known_error": "On oxides and fluorides with a U it was mostly too low, and came within a quarter of the measured ordering temperature for 7 of 9 in our first test but only 1 of 11 in a second, where it gave 0.1 to 2 times the measured one, and it was far too high for a ferromagnetic iodide."}, "notes": ["These values belong to the calculated collinear order, which may well not be the real one, and another order would have others.", "The couplings are from the energies of collinear orders, with the relaxed crystal held. 18 runs were made, in cells of up to 40 atoms. The k-meshes have 24 to 49 points.", "The model leaves out anisotropy, which can hold a collinear order against a small gain.", "The Curie–Weiss temperature is much rougher than an ordering temperature, and can have the wrong sign where couplings compete.", "A coupling's neighbours are the number of such pairs that an atom of its first site has, on average.", "With the same couplings, quantum spins S would have mean-field and Curie–Weiss temperatures (S + 1)/S times as large as these classical ones.", "With a U the couplings and magnons may still be too strong. Classical spins order too low, which can hide that in the temperature.", "The remaining notes are on the crystal's structure and ground state.", "In our tests on oxides, the gap in r²SCAN with a U missed measured ones by 0.5 eV on average, and was about as often too wide as too narrow.", "r²SCAN+U can choose the wrong magnetic order, or give one to a crystal that really has none."], "caution": "Some of these results are doubtful; see the notes after them.", "values": {"curie_temperature_K": null, "mean_field_temperature_K": null, "curie_weiss_temperature_K": 1.0, "model_keeps_the_order": false, "magnon_bandwidth_meV": null, "mean_spins_with_what_they_induce_μB": {"V": 3.0}, "chief_couplings": [{"pair": "V–V", "distance_Å": 4.87, "neighbours": 6, "J_meV": 0.07}, {"pair": "V–V", "distance_Å": 6.04, "neighbours": 6, "J_meV": -0.02}, {"pair": "V–V", "distance_Å": 7.76, "neighbours": 6, "J_meV": 0.0}, {"pair": "V–V", "distance_Å": 8.44, "neighbours": 6, "J_meV": 0.0}, {"pair": "V–V", "distance_Å": 9.16, "neighbours": 6, "J_meV": 0.0}]}, "structure": {"cell": {"a": 4.872, "c": 16.019}, "sites": [["Ca", "3a", 0, 0, 0], ["V", "3b", 0, 0, 0.5], ["C", "6c", 0, 0, 0.2438], ["O", "18f", 0.0224, 0.2744, 0.2447]], "relaxed_in": "r²SCAN+U (U = 1 eV on V)", "starting_structure": "a calculated one from the Open Quantum Materials Database"}, "ground_state": {"method": "r²SCAN+U", "program": "dft", "energy_above_hull_meV_per_atom": 15, "magnetic_order": "ferromagnetic", "kind_of_order_is_decided_in_this_method": false}, "notes_on_the_results": {"notes": ["They are fitted to E = −Σ J e·e over pairs of unit vectors, so a positive J favours parallel spins. There are 6 couplings, out to 9.2 Å, which take in those of longer bonds. Of the couplings, 1 is too small to tell from none, and taken as none. The fit misses the energies by 0.00 meV per spin, where those energies span 0.36 meV per spin. One of the orders lies 0.15 meV per spin below the calculated order.", "All of one atom's couplings add up to: V +0.27 meV.", "Cooled in UppASD, the model ends in another collinear order, 0.15 meV per spin below this order. That gain is 52.4% of the cooled state's energy. In that state the V–V pairs at 6.04 Å that are parallel in this order have a mean cosine of −1.00, and the V–V pairs at 9.16 Å that are parallel in this order have a mean cosine of −1.00.", "In a classical Monte Carlo (UppASD) the cooled state orders at 1.7 K, against 2.2 K in mean field. Since that state isn't the collinear order that was calculated, neither of its temperatures is given as a value.", "The remaining notes are on the crystal's structure and ground state.", "The magnetic order is undecided, since the lowest states are too close to rank with confidence.", "The gap depends on the order: in r²SCAN+U and on the same k-points, another state, with opposed spins and no net moment, has a gap that is 0.08 eV wider."]}, "run_times": {"this_property": ["r²SCAN+U single point, 2 runs (20 atoms, 49 k-points, spin-polarised): 10 to 11 s each on 4 vCPUs (AMD EPYC).", "r²SCAN+U single point, 16 runs (spin-polarised): from 8 s (20 atoms, 40 k-points) to 21 s (40 atoms, 24 k-points) on 16 vCPUs (AMD EPYC), summing to 3.8 min.", "UppASD, classical Heisenberg Monte Carlo temperature scan with the model's ground state (1 spin and 15 couplings per cell, supercells of some thousands of spins): 33 s on 16 vCPUs (AMD EPYC).", "Together these used 70 vCPU-minutes."]}}